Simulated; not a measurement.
{"formula": "Ru2ZnGe", "space_group": "P4/mmm", "property": "relaxed structure and formation energy", "method": {"name": "r²SCAN", "program": "dft", "known_error": "On alloys and other crystals with few anions or none in our tests, it missed measured formation enthalpies by 0.05 eV per atom and volumes by 1.5% on average. Its competing phases and elements may have used any of our builds. Put on one zero, their energies agreed within 0.13 meV per atom in nine of ten, but about one magnetic run in fifty ended in another state."}, "notes": ["A learned potential took the relaxation's first steps, and DFT finished it. No distortion of lower symmetry was looked for, except any that an order of spins or orbitals brings, so the crystal may be unstable against one.", "The hull is built from a list of measured and predicted phases of these elements, in the same method. Most of those were relaxed by a learned potential and then loosely by DFT, which in a few left the potential's cell as it was.", "In our tests the cohesive energies of 22 transition metals missed by 0.4 eV per atom on average, and a compound carries its elements' errors in proportion.", "The states at the Fermi level are averaged over about 0.1 eV.", "The formation energy is relative to hcp Ru, hcp Zn and diamond Ge.", "The calculation leaves out spin–orbit coupling, which is strong on Ru, and can change or remove the moments, and with them the order and any gap."], "caution": "Some of these results are doubtful; see the notes after them.", "structure": {"cell": {"a": 4.235, "c": 2.984}, "sites": [["Ru", "2e", 0, 0.5, 0.5], ["Zn", "1a", 0, 0, 0], ["Ge", "1c", 0.5, 0.5, 0]], "relaxed_in": "r²SCAN", "before_relaxation": {"source": "a calculated one from the Alexandria database", "space_group": "P4/mmm", "cell": {"a": 4.284, "c": 3.009}, "sites": [["Ru", "2e", 0, 0.5, 0.5], ["Zn", "1a", 0, 0, 0], ["Ge", "1c", 0.5, 0.5, 0]]}}, "values": {"formation_energy_eV_per_atom": -0.119, "energy_above_hull_meV_per_atom": 75, "cohesive_energy_eV_per_atom": 4.61, "band_gap_eV": 0.0, "states_at_fermi_level_per_eV_per_atom": 0.69, "unenhanced_sommerfeld_coefficient_mJ_per_K2_per_mol_of_atoms": 1.63, "density_g_per_cm3": 10.55, "volume_Å3_per_atom": 13.38, "magnetic_order": "ferromagnetic", "kind_of_order_is_decided_in_this_method": true, "net_moment_μB_per_formula_unit": 0.65, "dimensions_of_bonding": 3, "is_polar": false, "nearest_neighbours_Å": {"Ru–Ge": 2.59, "Ru–Zn": 2.59}, "neighbours": {"Ru": "4 Zn at 2.59 Å, 4 Ge at 2.59 Å and 6 Ru (2 at 2.98 and 4 at 2.99 Å)", "Zn": "8 Ru at 2.59 Å, 2 Zn at 2.98 Å and 4 Ge at 2.99 Å", "Ge": "8 Ru at 2.59 Å, 2 Ge at 2.98 Å and 4 Zn at 2.99 Å"}, "lowest_mixture_of_other_formulas": [{"formula": "Ru2Ge3", "space_group": "Pbcn", "share_of_atoms": 0.417, "formation_energy_eV_per_atom": -0.326, "structure_is_from": "the Materials Project"}, {"formula": "RuZn3", "space_group": "I4/mmm", "share_of_atoms": 0.333, "formation_energy_eV_per_atom": -0.175, "structure_is_from": "the Materials Project"}, {"formula": "Ru", "share_of_atoms": 0.25}], "energy_above_that_mixture_meV_per_atom": 75}, "notes_on_the_results": {"notes": ["Another structure of this formula, one built by analogy with a form of Ru₂BeGe, in space group Fm-3m, lies 30 meV per atom below the crystal. That structure has a formation energy of −0.149 eV per atom and 13.3 Å³ per atom, and is listed with 4 atoms in its primitive cell. On its own mesh of k-points, that structure's gap is zero in r²SCAN.", "DFT often gives a metal weak moments that the real one lacks, so this one's may not be real."]}, "run_times": {"relaxation_and_ground_state": ["The learned potential PET-MAD, first guess at the structure, which DFT may not use (4 atoms): 17 s on 4 vCPUs (AMD EPYC).", "r²SCAN single point, 9 runs: from 4 s (4 atoms, 160 k-points, spin-polarised) to 15 s (8 atoms, 288 k-points, spin-polarised, light settings) on 4 vCPUs, summing to 76 s.", "r²SCAN relaxation (4 atoms, 686 k-points, spin-polarised, 4 steps): 19 s on 4 vCPUs (Intel Xeon).", "r²SCAN relaxation, 2 runs (4 atoms, 3,872 k-points): 15 s (6 steps) and 21 s (spin-polarised, 4 steps) on 16 vCPUs (Intel Xeon).", "r²SCAN single point (4 atoms, 588 k-points, spin-polarised, light settings): 54 s on 4 vCPUs (Intel Xeon).", "r²SCAN single point with band energies (4 atoms, 3,872 k-points, bands at 354 k-points, spin-polarised): 10 s on 16 vCPUs (Intel Xeon).", "Together these used 23 vCPU-minutes."]}}